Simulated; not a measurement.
{"formula": "CsK3As2O5", "space_group": "Cm", "property": "effective masses", "method": {"name": "r²SCAN without spin–orbit coupling or phonons, as the bare bands' conductivity masses, averaged over each edge's carriers at 300 K", "program": "The DFT code and BoltzTraP2 26.3.1", "known_error": "We have no test on bands as narrow as its holes', whose masses depend strongly on the functional, and whose real carriers often hop as small polarons, while in our tests the electrons' masses of 12 semiconductors were 8% off HSE06's."}, "notes": ["A carrier's mass is the harmonic mean over directions.", "The distance to the next band is the least at one k-point, among the states within 0.1 eV of the edge.", "Coordinates of k are in the reciprocal axes of the conventional cell.", "The remaining notes are on the crystal's structure and ground state.", "The gap in r²SCAN is typically 20 to 30% too narrow, by our tests."], "values": {"electron_mass_mₑ": 1.4, "electron_masses_by_direction_mₑ": {"at 10° from [101]": 0.88, "along b": 1.6, "at 23° from c": 2.8}, "electron_density_of_states_mass_mₑ": 1.5, "effective_density_of_conduction_states_at_300_K_per_cm3": 4.5e+19, "conduction_bottom_at": "Γ", "distance_to_the_next_conduction_band_eV": 0.29, "hole_mass_mₑ": 3.4, "hole_masses_by_direction_mₑ": {"at 14° from a": 1.9, "at 14° from the normal to the ab plane": 4.1, "along b": 11}, "hole_density_of_states_mass_mₑ": 3.8, "effective_density_of_valence_states_at_300_K_per_cm3": 1.9e+20, "valence_top_at": "zone-boundary point k = (1, 0, 0)", "distance_to_the_next_valence_band_eV": 0.57}, "structure": {"cell": {"a": 9.44, "b": 6.485, "c": 7.53, "beta": 99.82}, "sites": [["Cs", "2a", 0, 0, 0], ["K", "2a", 0.0001, 0, 0.5056], ["K", "2a", 0.3313, 0, 0.36], ["K", "2a", 0.6617, 0, 0.6523], ["As", "2a", 0.3678, 0, 0.8307], ["As", "2a", 0.6552, 0, 0.2053], ["O", "2a", 0.5564, 0, 0.9684], ["O", "4b", 0.0849, 0.2923, 0.3059], ["O", "4b", 0.3856, 0.2071, 0.691]], "relaxed_in": "r²SCAN", "starting_structure": "a calculated one from the Open Quantum Materials Database"}, "ground_state": {"method": "r²SCAN", "program": "dft", "energy_above_hull_meV_per_atom": 43, "magnetic_order": "none"}, "run_times": {"this_property": ["r²SCAN single point with band energies (11 atoms, 48 k-points, bands at 72 k-points): 31 s on 4 vCPUs (Intel Xeon).", "r²SCAN single point with band energies, 4 runs (11 atoms, 48 k-points): from 13 s (bands at 256 k-points) to 22 s (bands at 320 k-points) on 16 vCPUs, summing to 70 s.", "BoltzTraP2, band interpolation and Boltzmann transport (11 atoms, 3 bands, 584 irreducible k-points): 5 s on 4 vCPUs (Intel Xeon).", "Together these used 21 vCPU-minutes."]}}